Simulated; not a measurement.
{"formula": "Cu2HgIn2S5", "space_group": "Cm", "property": "vacancy", "of": {"defect": "Hg vacancy", "charge": 0}, "method": {"name": "r²SCAN supercell, relaxed in a fixed cell", "program": "dft", "known_error": "In 25 pure metals the vacancy's energy was 0.3 eV from the measured one on average and up to 1.1 eV off; no alloy or metallic compound was checked, and of magnetic compounds only two oxides, whose O vacancies were 0.3 and 0.9 eV too high."}, "notes": ["The values leave out spin–orbit coupling.", "The remaining notes are on the crystal's structure and ground state.", "r²SCAN puts Cu's and Ag's filled d levels too high, so such a compound's gap is typically 0.6 to 1.1 eV too narrow, and can close."], "structure": {"cell": {"a": 20.693, "b": 3.966, "c": 5.594, "beta": 105.4}, "sites": [["Cu", "2a", 0, 0, 0], ["Cu", "2a", 0.1904, 0, 0.1943], ["Hg", "2a", 0.4031, 0, 0.4162], ["In", "2a", 0.5949, 0, 0.6054], ["In", "2a", 0.7924, 0, 0.8068], ["S", "2a", 0.0946, 0, 0.3321], ["S", "2a", 0.2857, 0, 0.526], ["S", "2a", 0.4997, 0, 0.7936], ["S", "2a", 0.6939, 0, 0.9818], ["S", "2a", 0.9012, 0, 0.1216]], "relaxed_in": "r²SCAN", "starting_structure": "a calculated one, made by putting other elements into a structure from the Materials Project or the Crystallography Open Database and relaxing it with the learned potential PET-OMat"}, "values": {"formation_energy_with_its_atom_put_in_its_element_eV": null, "element_as": null, "change_of_net_moment_muB": null}, "ground_state": {"method": "r²SCAN", "program": "dft", "energy_above_hull_meV_per_atom": 13, "magnetic_order": "none"}, "notes_on_the_results": {"notes": ["Its energy isn't settled. It seems to shift the Fermi level of so small a supercell, which can make its energy far too high. In a supercell of 60 atoms that repeats every 11.2 Å, the calculation gave 0.99 eV for the vacancy, against solid Hg (space group R-3m). A lone vacancy's energy in this crystal may be very different, so nothing here counts as a value. A learned potential (PET-OMat) gave DFT its first guess."]}, "run_times": {"this_property": ["The learned potential PET-OMat, relaxations of a supercell with a vacancy (59 atoms, 1 defect position): 35 s on 16 vCPUs (AMD EPYC).", "r²SCAN relaxation in a fixed cell, 2 runs (15 k-points, 5 steps): 51 s (59 atoms) and 78 s (60 atoms) on 16 vCPUs (AMD EPYC).", "r²SCAN single point, 4 runs (59 atoms): from 26 s (15 k-points) to 2.9 min (135 k-points) on 16 vCPUs (AMD EPYC), summing to 5.6 min.", "r²SCAN single point, 2 runs (10 atoms): 25 s (90 k-points) and 3.4 min (810 k-points) on 4 vCPUs (Intel Xeon).", "Together these used 2.5 vCPU-hours.", "Its runs, timed or not, include those on the perfect crystal, but not any shared ones behind its element's energy."]}}